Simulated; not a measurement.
{"formula": "Rb2NaMnBr6", "space_group": "Fm-3m", "property": "orbital make-up of the electronic states", "method": {"name": "r²SCAN+U+rVV10 (U = 1.7 eV on Mn), with Löwdin's projections of the states", "program": "our DFT code", "known_error": "In our tests on eleven compounds of Cr to Ni, VASP's U, which acts on other orbitals than our DFT code's, gave the d states 1 to 9 points more of the valence edge, in one made the lowest empty state another band's, and moved the d states' centre up by up to 0.4 eV and the anion's p down by up to 0.6 in the five where those were compared, while another choice of orbitals often changes a share by 10 to 60% of itself."}, "notes": ["Our DFT code projects the states on free atoms' orbitals, made orthogonal by Löwdin's method, and our own script averages over energy, so counts and shares are approximate.", "A shell's centre is the mean energy of the middle 80% of its filled states, over all its element's atoms, and its marks are the means around their 10% and 90% points. Its count includes its share of the bonds, so a formally empty shell has one too.", "Energies are from the Fermi level, and states are counted down to −12 eV, or −17 for Rb 4p and Br 4p. A shell may have gaps between its marks, so its centre is a mean and needn't be a level. Weight in a distant band can pull a mark far out, and the centre too.", "The U lowers the filled states of the shell that it acts on and raises the empty ones, so these figures depend on its size.", "Densities of states are of both spins, and are converged to about 5%, except beside narrow peaks and in dips. Those at the Fermi level are averaged over about 0.1 eV, so beside a steep edge they take in its tail.", "The empty d shell of Rb isn't projected on, though those of Ca, Sr and Ba are. So the other atoms' figures take in part of that weight, and can read up to about a fifth higher than they would beside one of those three.", "The rest of the states lies in shells that aren't named, such as most elements' outer s, or in no orbital, as between the atoms. Most metals' empty p shells aren't projected on, so their neighbours' counts and shares take in part of that weight.", "These states are calculated without spin–orbit coupling, which would split Br 4p and Rb 4p.", "The remaining notes are on the crystal's structure and ground state.", "r²SCAN+U+rVV10 can choose the wrong magnetic order, or give one to a crystal that really has none."], "caution": "The crystal's structure or ground state is in some doubt; see the notes after the results.", "values": {"filled_shells": {"Rb 4p": {"electrons_per_atom": 6.0, "centre_eV": -9.82, "lower_mark_eV": -9.8, "upper_mark_eV": -9.8}, "Mn 3d": {"electrons_per_atom": 5.1, "centre_eV": -3.98, "lower_mark_eV": -4.4, "upper_mark_eV": -1.7}, "Br 4p": {"electrons_per_atom": 5.6, "centre_eV": -1.83, "lower_mark_eV": -3.5, "upper_mark_eV": -0.8}}, "states_at_the_fermi_level_per_eV_per_atom": null, "mean_states_per_eV_per_atom_in_ranges_from_the_fermi_level": {"−1.5 to 0 eV": 1.01, "−0.3 to 0 eV": 0.19, "0 to 0.3 eV": 0.33, "0 to 1.5 eV": 0.067}, "shares_at_the_fermi_level_percent": {"Br 4p": 76, "Mn 3d": 22, "the rest": 2}, "states_at_the_fermi_level_per_eV_per_atom_of_its_element": null}, "structure": {"cell": {"a": 10.73}, "sites": [["Rb", "8c", 0.25, 0.25, 0.25], ["Na", "4a", 0, 0, 0], ["Mn", "4b", 0.5, 0.5, 0.5], ["Br", "24e", 0.2612, 0, 0]], "relaxed_in": "r²SCAN+U+rVV10 (U = 1.7 eV on Mn)", "starting_structure": "a calculated one from the Alexandria database"}, "ground_state": {"method": "r²SCAN+U+rVV10", "program": "our DFT code", "energy_above_hull_meV_per_atom": 49, "magnetic_order": "ferromagnetic"}, "notes_on_the_results": {"notes": ["No value is given for the states at the Fermi level, since the states vary too steeply with energy there for an average to describe them.", "Within 1.5 eV of the Fermi level the density of states, per eV and atom and averaged over about 0.1 eV, is highest (2.06) at −0.95 eV. It stays above half of that from −1.78 to −0.73 eV, which reaches beyond those 1.5 eV. Within 1.5 eV of the Fermi level it is lowest (0.000) at the upper end of that range.", "The remaining notes are on the crystal's structure and ground state.", "The Mn ions lie on a symmetry axis and, by a rough count from the net moment, may have their d level partly filled. Uniform strains that split it led to no clearly lower state, but no run started from a Jahn–Teller distortion that alternates from ion to ion. So r²SCAN+U+rVV10 could have missed a gap that needs such a distortion, or an order of the orbitals or charges.", "The electrons with a U may settle in several states, and this is the lowest that a search found in this cell.", "The crystal comes out as a metal with its U, which suits insulators: a U favours moments, and an order of charges or orbitals that would open a gap can be missed."]}, "run_times": {"this_property": ["Our DFT code, r²SCAN+U+rVV10 single point with density of states (10 atoms, 6×6×6 k-mesh, 11×11×11 k-mesh for the density of states, spin-polarised): 15 s on 16 vCPUs (AMD EPYC)."]}}